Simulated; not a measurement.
{"formula": "AcRhH6", "space_group": "R-3m", "property": "elastic stiffness", "method": {"name": "r²SCAN, from the stresses under strains of about 1% with the atoms relaxed, at 0 K", "program": "dft", "known_error": "In our tests of r²SCAN on semiconductors and insulators without moments, the bulk modulus was typically 6% from the measured one (167 crystals), and the shear modulus 4%, mostly too high (57)."}, "notes": ["The constants are the independent ones, in Voigt's notation, with x along a and y in the plane of a and b.", "The first three moduli are a polycrystal's, as Hill's means of Reuss's and Voigt's bounds, and they give the sound speeds and the Debye temperature. The hydrostatic bulk modulus is a single crystal's, in the limit of zero pressure. The minimum conductivity is Cahill's estimate of what vibrations alone would carry in the same solid fully disordered, at high temperature, and isn't the crystal's.", "An elastically stable crystal can still have unstable vibrations.", "The values leave out spin–orbit coupling.", "The remaining notes are on the crystal's structure and ground state.", "The gap in r²SCAN is typically 20 to 30% too narrow, by our tests."], "values": {"bulk_modulus_GPa": 64.7, "shear_modulus_GPa": 41.8, "young_modulus_GPa": 103, "poisson_ratio": 0.23, "elastically_stable": true, "elastic_constants_GPa": {"C11": 134, "C12": 35.8, "C13": 36.0, "C33": 102, "C44": 37.6, "C14": -5.2}, "density_g_per_cm3": 6.89, "hydrostatic_bulk_modulus_GPa": 64.2, "bulk_modulus_bounds_GPa": [64.2, 65.2], "shear_modulus_bounds_GPa": [41.1, 42.4], "universal_anisotropy_index": 0.17, "bulk_over_shear_modulus": 1.55, "young_moduli_along_x_y_z_GPa": [116, 116, 86.8], "linear_compressibilities_along_x_y_z_per_TPa": [4.47, 4.47, 6.65], "longitudinal_sound_speed_km_per_s": 4.18, "transverse_sound_speed_km_per_s": 2.46, "mean_sound_speed_km_per_s": 2.73, "debye_temperature_K": 376, "minimum_lattice_thermal_conductivity_W_per_m_K": 1.1}, "structure": {"cell": {"a": 4.805, "c": 12.141}, "sites": [["Ac", "3a", 0, 0, 0], ["Rh", "3b", 0, 0, 0.5], ["H", "18h", 0.1678, 0.8322, 0.2403]], "relaxed_in": "r²SCAN", "starting_structure": "a calculated one from the Alexandria database"}, "ground_state": {"method": "r²SCAN", "program": "dft", "energy_above_hull_meV_per_atom": 0, "magnetic_order": "none"}, "run_times": {"this_property": ["r²SCAN relaxation in a fixed cell for the elastic constants, 5 runs (8 atoms, 6×6×6 k-mesh): from 12 s (1 step) to 45 s (5 steps) on 4 vCPUs (Intel Xeon), summing to 2.2 min."]}}